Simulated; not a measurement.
{"formula": "Na2CoS2", "space_group": "Ibam", "property": "lattice thermal conductivity", "of": {"temperature_K": 600}, "method": {"name": "the phonons' Boltzmann equation with three-phonon, four-phonon and isotope scattering but none by spins, and wave-like tunnelling between branches, on forces from r²SCAN", "program": "The DFT code, phono3py 4.13 and FourPhonon 1.3, with our own scripts for the force constants", "known_error": "In our tests near 300 K, some in PBEsol, crystals that were too anharmonic for this method or had imaginary modes came out at 0.3 to 4 times the measured value."}, "notes": ["The crystal is taken as perfectly ordered, and any mixing of its elements on one kind of site, as in a solid solution, would usually lower the conductivity, and greatly if their masses differ widely.", "The forces are those of the antiferromagnetic state that was calculated, at 0 K. Heat that the spins carry is left out, and so is their scattering of phonons. That scattering would lower the lattice's part, above all where the spins are disordered. In our test at 300 K, MnF₂, MnO and MnTe, and NiO and Fe₂O₃ with a U, came out at 0.7 to 1.4 times their measured conductivities, but Cr₂O₃ at 3.4 times.", "Wavevectors q are in the reciprocal axes of the conventional cell. After ≡ comes the shortest equivalent one.", "The remaining notes are on the crystal's structure and ground state.", "r²SCAN can choose the wrong magnetic order, or give one to a crystal that really has none."], "caution": "Some of these results are doubtful; see the notes after them.", "structure": {"cell": {"a": 6.284, "b": 11.207, "c": 5.743}, "sites": [["Na", "8j", 0.1557, 0.3563, 0], ["Co", "4a", 0, 0, 0.25], ["S", "8j", 0.2079, 0.1096, 0]], "relaxed_in": "r²SCAN", "starting_structure": "a calculated one from the Materials Project"}, "values": {"conductivity_W_per_m_K": null}, "ground_state": {"method": "r²SCAN", "program": "dft", "energy_above_hull_meV_per_atom": 1, "magnetic_order": "antiferromagnetic"}, "notes_on_the_results": {"notes": ["The conductivity isn't settled, since in displacements as large as thermal motion's at 600 K the cubic forces are 36.6% of the harmonic ones, and we trust force constants of the lattice at rest only up to 30%. The fitted force constants give no imaginary phonon.", "Its phonons' widths are on average 11.2% of their frequencies, where we trust this perturbation theory only up to 8%. Without four-phonon scattering, whose calculated rates are unsure once they are so high, the mean width would be 6.5%. The solution itself came to 0.93 W/(m K), as a mean over directions. That and the figures below may be far off, and count as no values. In our tests, crystals that were too anharmonic mostly came out at 0.4 to 0.9 times their measured conductivities, but CuI at 4 times. The force constants were fitted to the forces in 128 randomly displaced supercells, with Born charges found by perturbation theory with PBEsol+U, on the crystal as relaxed in that, with a U of 3.32 eV on Co.", "By direction, the solution came to 1.05 W/(m K) along a, 0.80 along b and 0.94 along c.", "The heat capacity is 2.01 MJ/(m³ K). In displacements as large as classical thermal motion's, the cubic forces are 37% of the harmonic ones. The strongest bonds set that figure, which says little of a loosely held atom. Over all the modes, most of which carry little heat, the phonons' widths are on average 11.2% of their frequencies, and would be 6.5% without four-phonon scattering. Four-phonon collisions make 24% of the scattering of those that carry the heat.", "Half of the heat is carried by phonons below 43 cm⁻¹, and nine tenths below 134, in a spectrum that reaches 339 and whose widest gap runs from 222 to 246. Half is carried by free paths of over 6.5 nm, in modes that hold 0.80% of the heat capacity. Half is carried by phonons that are faster than 2.2 km/s, and half by those that live longer than 2.5 ps. These medians follow whichever modes still carry the heat, so more scattering can raise them.", "By frequency, in steps of 20 cm⁻¹ from zero, the shares of the heat are 18, 29, 20, 10, 6, 5, 3, 1, 2 and 1%, with 4% above 200. By branch, counted from the lowest at each wavevector, the first 6 carry 30, 23, 26, 3, 1 and 2%, and the other 24 together 16%.", "These are the 8 modes with the largest shares of the heat on this mesh of 990 wavevectors, each with its number of equivalent wavevectors, its frequency, speed and lifetime, and their joint share: branch 1 at q = (0, 1/5, 0), ×2, 14 cm⁻¹, 2.2 km/s, 56 ps, 3.5%; branch 2 at q = (0, 1/5, 0), ×2, 14 cm⁻¹, 2.4 km/s, 48 ps, 3.3%; branch 1 at q = (1/9, 0, 0), ×2, 14 cm⁻¹, 2.4 km/s, 38 ps, 2.7%; branch 3 at q = (1/9, 1/5, 0), ×4, 39 cm⁻¹, 4.4 km/s, 6.0 ps, 2.4%; branch 3 at q = (1/9, 0, 0), ×2, 25 cm⁻¹, 4.3 km/s, 11 ps, 2.4%; branch 2 at q = (1/9, 0, 1/11), ×4, 19 cm⁻¹, 2.5 km/s, 19 ps, 2.3%; branch 3 at q = (1/9, 1/5, 1/11), ×8, 45 cm⁻¹, 4.3 km/s, 3.4 ps, 2.2%; branch 1 at q = (0, 0, 1/11), ×2, 12 cm⁻¹, 2.3 km/s, 37 ps, 2.1%. The modes nearest Γ also stand for the longer waves that the mesh misses, so their shares, and those of the lowest frequencies, depend on the mesh. The four-phonon rates are sampled at random, so the lifetime and share of a mode that is scattered mostly that way can be far off.", "It would be 27% higher without four-phonon scattering, the same with one isotope of each element, and the same by relaxation times, which treat every collision as resisting the flow. Tunnelling between modes gives 30% of it, or 0.28 W/(m K), which is left out of the shares of the heat above. Our own correction for the longest sound waves, which phono3py's mesh samples poorly, gives 10% of the conductivity. In grains of 100 nm, whose walls scatter every phonon, it is 0.82 W/(m K), or 88% as much. That includes 0.28 W/(m K) of tunnelling, which was calculated again with the walls' scattering added to the modes' widths. Of the heat in those grains, tunnelling aside, half is carried below 50 cm⁻¹ and nine tenths below 146, and the lowest three branches carry 75%. With tunnelling, the conductivity within such a grain is 0.94 W/(m K) along a, 0.67 along b and 0.86 along c. Tunnelling isn't calculated again for the mean values without four-phonon scattering and with one isotope of each element, but is held at 0.28 W/(m K).", "By the fitted force constants, the lowest optical mode at Γ is 98 cm⁻¹, moving the atoms mostly along c, with 92% of its kinetic energy on Na; and the lowest mode of the waves that double the cell, at the zone-boundary point q = (0, 0, 1) ≡ (0, 1, 0), is 47 cm⁻¹, moving the atoms mostly along c, with 39% of its kinetic energy on Co, 38% on S and 23% on Na. A mode can be low because its atoms are heavy, so these shares needn't show which atom is held most loosely.", "At 600 K its phonons are strongly damped. Heat then also shifts their frequencies, which is left out, and can change the value by a third or more.", "A separate calculation of its harmonic spectrum, by frozen waves, found no imaginary mode at its own wavevectors.", "The remaining notes are on the crystal's structure and ground state.", "Without a U, the gap in r²SCAN of a compound with moments on an open d shell can be several times too narrow."]}, "run_times": {"this_property": ["Drawing of randomly displaced supercells: 2 s on 4 vCPUs (AMD EPYC).", "r²SCAN single point, 132 runs (spin-polarised): from 9 s (30 atoms, 9 k-points) to 57 s (50 atoms, 9 k-points) on 16 vCPUs, summing to 42 min.", "PBEsol+U single point, 5 runs (10 atoms, spin-polarised): from 8 s (32 k-points, light settings) to 22 s (200 k-points) on 4 vCPUs (AMD EPYC), summing to 58 s.", "PBEsol+U search for the lowest filling of the orbitals, 2 runs (10 atoms, 16 k-points, spin-polarised, light settings): 5 to 11 s each on 4 vCPUs (AMD EPYC).", "PBEsol+U relaxation (10 atoms, 48 k-points, spin-polarised, 5 steps): 13 s on 4 vCPUs (AMD EPYC).", "PBEsol+U single point with band energies (10 atoms, 200 k-points, bands at 78 k-points, spin-polarised): 13 s on 16 vCPUs (AMD EPYC).", "PBEsol+U single point with band energies, 2 runs (10 atoms, 200 k-points, spin-polarised): 28 s (bands at 54 k-points) and 31 s (bands at 30 k-points) on 4 vCPUs (AMD EPYC).", "PBEsol+U DFPT permittivity and Born charges with their ground state (10 atoms, 75 k-points, further k-points of its own for the field's response, spin-polarised): 25 s on 16 vCPUs (AMD EPYC).", "phono3py and FourPhonon, phonon Boltzmann transport with three-phonon scattering and randomly sampled four-phonon processes, after a fit of force constants to given forces (10 atoms, 990 three-phonon q-points): 4.7 min on 16 vCPUs (AMD EPYC).", "Together these used 13 vCPU-hours."]}}